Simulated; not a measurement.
{"formula": "Na5NbS4Cl2", "space_group": "Amm2", "property": "spin–orbit splittings at the band edges", "method": {"name": "r²SCAN with spin–orbit coupling", "program": "dft", "known_error": "In our tests on 11 semiconductors with no atom heavier than tellurium, r²SCAN's split-off energies were typically 5% under the measured ones (in Carrier and Wei, arXiv:cond-mat/0403409), while its gaps are usually too narrow, and its spin splittings have had only one test against measurement (Sakano et al., arXiv:1205.3005)."}, "notes": ["The bands, and so the gap, were made self-consistent with spin–orbit coupling, with no atom moved.", "Coordinates of k are in the reciprocal axes of the conventional cell.", "The remaining notes are on the crystal's structure and ground state.", "The gap in r²SCAN+rVV10 is typically 20 to 30% too narrow, by our tests."], "values": {"r²SCAN_gap_without_the_coupling_eV": 2.57, "r²SCAN_gap_with_the_coupling_eV": 2.57, "valence_top_at": "zone-boundary point k = (0.5, 1, 0)", "conduction_bottom_at": "zone-boundary point k = (0, 1, 0)", "valence_spin_splitting_meV": 0, "valence_spin_splitting_coefficient_α_eV_Å": "under 0.05", "conduction_spin_splitting_meV": 0, "conduction_spin_splitting_coefficient_α_eV_Å": "under 0.05"}, "structure": {"cell": {"a": 8.005, "b": 11.063, "c": 6.737}, "sites": [["Na", "2a", 0, 0, 0], ["Na", "8f", 0.2514, 0.1957, 0.4849], ["Nb", "2b", 0.5, 0, 0.9633], ["S", "4c", 0.2713, 0, 0.7613], ["S", "4e", 0.5, 0.1641, 0.1695], ["Cl", "4d", 0, 0.1955, 0.2192]], "relaxed_in": "r²SCAN+rVV10", "starting_structure": "a calculated one from the Alexandria database"}, "ground_state": {"method": "r²SCAN+rVV10", "program": "dft", "energy_above_hull_meV_per_atom": 42, "magnetic_order": "none"}, "notes_on_the_results": {"notes": ["Without the coupling, neither edge is a threefold level that lies clear of the other bands, so no split-off energy is given.", "Spins at the valence edge: the band's two branches lie within 1 meV of each other. Near the zone-boundary point k = (0.5, 1, 0) they have no splitting that is linear in k, or one with a coefficient under 0.05 eV Å.", "Spins at the conduction edge: the band's two branches lie within 1 meV of each other. Near the zone-boundary point k = (0, 1, 0) they have no splitting that is linear in k, or one with a coefficient under 0.05 eV Å. The fit gives about 0.036, which is too small to be resolved here."]}, "run_times": {"this_property": ["r²SCAN single point, 2 runs (12 atoms): 9 s (36 k-points) and 20 s (144 k-points) on 4 vCPUs (Intel Xeon).", "r²SCAN single point with band energies, 2 runs (12 atoms, 36 k-points): 12 s (bands at 15 k-points) and 24 s (bands at 57 k-points) on 4 vCPUs (Intel Xeon).", "r²SCAN+SOC single point with band energies (12 atoms, 36 k-points, with a search for the band edges over many further k-points): 34 s on 16 vCPUs (Intel Xeon).", "Together these used 13 vCPU-minutes."]}}